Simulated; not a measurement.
{"property": "the formation energy and dipole of a step, from a vicinal face", "crystal": "bcc Mo", "terrace": "(110)", "step": "the step along [001]", "vicinal_face": "(210)", "PBEsol_sizes_ang": {"terraces' width": 6.64, "step's period": 3.13, "step's height": 2.21}, "series": ["The step along [001] on Mo(110), by the terraces' width", "The step along [001] between (110) terraces, on the (210) faces of bcc crystals, by the crystal"], "method": "Plane-wave PAW DFT in VASP 6.6.1, in r²SCAN+rVV10, PBEsol, RPBE and LDA, with the dataset Mo_pv (made for PBE), a cutoff of 400 eV and 0.3 eV of first-order Methfessel–Paxton smearing, from which the energies are extrapolated to none. In rVV10, b is 11.95. PBEsol relaxed the atoms, keeping their symmetry, until no force passed 0.010 eV/Å, with rough real-space projectors and 36 k-points in the whole zone. Each method's energy is a single point on that structure, stretched to the method's own bulk lattice, on 176 k-points in PBEsol and as dense a mesh in the others. Each slab's energy includes a small correction for the truncation of its Ewald sum. The runs have no spin. There is no spin–orbit, zero-point or thermal term. No reconstruction was tried, though some real faces and edges have one.", "definitions": "A vicinal face is a regular staircase of terraces and steps, each one layer high. The step's energy is the face's energy less that of its terraces, for each period or length of step, so it includes the steps' interaction at this spacing. The terraces' part is read from a straight line through the energies of relaxed flat slabs of 4 to 12 layers, whose single points have 1525 k-points, at as many Mo atoms for the area projected on the terrace. That fit, and the mean that gives the terrace's work function, weight the thicker slabs more. The dipole is the fall in the work function from the flat terrace's, times the face's area for each period of step and the vacuum's permittivity, and is positive with its positive end outward. Each slab was cut from the bulk crystal with a centre of inversion, so that its two faces are alike, and no atom is held. Lengths are in Å, and atoms are listed from the outermost in. Neighbours are those within 3.25 Å as cut. An atom's move and the mean change in its distances to them are from the slab as cut. Its d centre is the mean energy of its filled d states, relative to the Fermi level.", "known_errors": "This method missed our check against 13 measured step energies, some of which are free energies at high temperature. r²SCAN+rVV10's median error was 17% (PBEsol 11%, LDA 14%, RPBE 41%), within our mark of 20%, but only 61% of clearly different pairs came in the right order, where we asked for 80%. Its eight values on Cu, Ag, Pt and Pb were all within 20%, and two on TiN(100) within 31%. On Nb(110) it was five times the measured value, whose surface probably held oxygen. Its dipoles were 28% under the measured one on Cu(111), and 76% under on Pt(111). In PBEsol tests, steps' energies on Cu(111), Cu(100), Ru(0001), Mo(110) and Ir(111) stayed within ±1.5% in slabs 16 to 24 Å thick. Al's were up to 17% higher at 18 Å than at 24 Å with a denser k-mesh and wider smearing, and their dipoles were up to 3.5 times as large, or of the other sign. From 24 to 36 Å, four of Al's then stayed within ±3%, though their dipoles still moved by 10 to 28%. One on Ir(110) varied by ±9% from 18 to 30 Å, one on Pb(100) by ±10% from 18 to 24 Å, and one on Pb(111) by ±13% from 18 to 36 Å. On wide terraces of Cu and Ag, a k-mesh 1.7 times as dense each way moved them by 1 to 3%. Relaxing in each method moved those on Cu, Ru, Mo and TiN(100) by at most 0.5%. None of 13 steps found a lower structure when shaken in a cell twice as long.", "step_energy_meV_per_period": {"r²SCAN+rVV10": 732, "PBEsol": 690, "RPBE": 602, "LDA": 700}, "step_energy_meV_per_ang": {"r²SCAN+rVV10": 232.6, "PBEsol": 220.6, "RPBE": 189.8, "LDA": 225.0}, "agreement": "The methods agree on its sign, and their range is 19% of their mean.", "changes_in_PBEsol's_energy_per_period_in_numerical_checks": {"a slab about 13 Å thick in place of 18": "-11 meV (2%)", "a k-mesh about 1.25 times as coarse each way": "+3 meV (0%)", "the two flat slabs of the nearest thicknesses in place of the line through all": "-1 meV (0%)"}, "trial_with_spin": "In r²SCAN+rVV10, on the relaxation's k-mesh and begun with 1 μB on each transition-metal atom, the thinner slab kept no moment over 0.05 μB.", "vicinal_face's_surface_energy_J_per_m2": {"r²SCAN+rVV10": 3.714, "PBEsol": 3.48, "RPBE": 2.936, "LDA": 3.582}, "vicinal_face's_work_function_eV": {"r²SCAN+rVV10": 4.19, "PBEsol": 4.18, "RPBE": 3.92, "LDA": 4.39}, "step_dipole_debye_per_period": {"r²SCAN+rVV10": 0.292, "PBEsol": 0.277, "RPBE": 0.273, "LDA": 0.265}, "change_in_PBEsol's_dipole_on_the_thinner_slab": "-0.006 debye (2%)", "in_PBEsol": {"missing_neighbours_per_period_beyond_the_terraces'": 2.0, "estimate_from_the_terrace's_energy_and_square_roots_of_neighbour_counts_meV_per_period": 737, "fall_in_the_step's_energy_by_relaxation_meV_per_period": 254, "slab": {"face": "(210)", "atoms": {"Mo": 24}, "thickness_in_the_terrace's_layers": 8.0, "cell_ang": [[3.128, 0.0, 0.0], [0.0, 6.994, 0.0], [0.0, 0.0, 28.1]], "upper_face's_atoms_that_lack_neighbours": ["Mo at 0.78 3.05 21.88; 8 neighbours; moved by +0.00 -0.10 -0.22; bonds -3.4%; d centre -2.14 eV", "Mo at 2.35 1.10 21.34; 10 neighbours; moved by +0.00 +0.05 -0.05; bonds -1.8%; d centre -2.50 eV", "Mo at 0.78 6.00 20.66; 11 neighbours; moved by +0.00 +0.06 -0.04; bonds -0.3%; d centre -2.24 eV", "Mo at 2.35 3.86 20.03; 13 neighbours; moved by +0.00 +0.02 +0.03; bonds -0.5%; d centre -2.85 eV"]}}, "terrace's_surface_energy_J_per_m2": {"r²SCAN+rVV10": 3.357, "PBEsol": 3.135, "RPBE": 2.643, "LDA": 3.23}, "terrace's_work_function_eV": {"r²SCAN+rVV10": 4.69, "PBEsol": 4.66, "RPBE": 4.38, "LDA": 4.85}, "bulk_lattices_ang": {"r²SCAN+rVV10": {"a": 3.149}, "PBEsol": {"a": 3.128}, "RPBE": {"a": 3.174}, "LDA": {"a": 3.113}}, "run_times": ["r²SCAN+rVV10 fit of a bulk lattice, in VASP (1 atoms): 108 s on 16 vCPUs (AMD EPYC).", "PBEsol fit of a bulk lattice, in VASP (1 atoms): 34 s on 16 vCPUs (AMD EPYC).", "RPBE fit of a bulk lattice, in VASP (1 atoms): 27 s on 16 vCPUs (Intel Xeon).", "LDA fit of a bulk lattice, in VASP (1 atoms): 26 s on 16 vCPUs (Intel Xeon).", "PBEsol relaxation of a slab, in VASP, 11 runs (4 to 24 atoms): 90 to 2,325 s each on 16 vCPUs (AMD EPYC, Intel Xeon).", "r²SCAN+rVV10 single point of a slab, in VASP, 11 runs (4 to 24 atoms): 275 to 2,699 s each on 16 vCPUs (AMD EPYC, Intel Xeon).", "PBEsol single point of a slab, in VASP, 12 runs (4 to 24 atoms): 87 to 1,060 s each on 16 vCPUs (AMD EPYC, Intel Xeon).", "RPBE single point of a slab, in VASP, 10 runs (4 to 24 atoms): 123 to 1,506 s each on 16 vCPUs (AMD EPYC, Intel Xeon).", "LDA single point of a slab, in VASP, 10 runs (4 to 24 atoms): 108 to 1,365 s each on 16 vCPUs (AMD EPYC, Intel Xeon)."]}